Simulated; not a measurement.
{"property": "capture of carriers at a defect's level", "host": "silicon", "formula": "Si", "space_group": "Fd-3m", "defect": "Al on a site of Si next to Pt on a site of Si", "symbol": "Al_Si–Pt_Si", "level": "(+1/0)", "series": ["Capture at the levels of Al_Si–Pt_Si in silicon", "Capture at the (+1/0) level of Al_Si in silicon, alone and with a neighbouring defect", "Capture at the (+1/0) level of Pt_Si in silicon, alone and with a neighbouring defect"], "method": "Every value is calculated by DFT, and not measured, in our plane-wave PAW DFT code. Each is under its method's name: the screened hybrid HSE06; DD-r²SCAN, which is r²SCAN with a share of 1/ε∞ = 0.089 of unscreened exact exchange; the middle-range hybrid HISS; or plain r²SCAN, whose gap is too narrow. The cell has 216 sites, on r²SCAN's lattice, with a shifted 2×2×2 k-mesh and smooth cutoffs centred on 330 eV (HSE06 and HISS) and 570 eV (DD-r²SCAN and r²SCAN). Each charge's start came from a search of many sites, shapes and spins in r²SCAN and HSE06, on an earlier build. HSE06 relaxed those starts. To find two states that a downhill path joins, one charge's structure is then given the other charge and relaxed. Each method relaxed both states at those spins, and followed each along the line through the minima, with closed shells kept unpolarised. Lower electronic states were searched for at both minima's structures, and not at the other points. The points take a looser SCF tolerance than the default, which moved a test's energy by under 0.2 meV. Where the carrier leaves its orbital on the defect, the difference of the two curves is extended as a straight line. Levels have Kumagai and Oba's correction (Phys. Rev. B 89, 195205), and count from that method's own band edges. Cross-sections follow Alkauskas, Yan and Van de Walle (Phys. Rev. B 90, 075202), on each method's anharmonic curves. All take HSE06's electron–phonon coupling with the bands within 26 meV of the edge, uncorrected for the cell's charge, and a point charge's Sommerfeld factor at HSE06's harmonic mean mass. That analysis is by our own code. There is no spin–orbit coupling, dispersion term, vibrational entropy or narrowing of the gap by vibrations.", "lab_check": {"result": "This kind missed most of the marks that were set before it was compared with measurements. Only its levels passed. The figures are HSE06's, mostly for Si, Ge and GaN, and no gate oxide or silicon nitride was checked.", "levels": "Passed in HSE06 and DD-r²SCAN, and missed in the other two. 55 of 57 were found, and missed by 0.13 eV on average (10% of the gap), and by up to 0.67. DD-r²SCAN's missed by 0.13, HISS's by 0.18 and r²SCAN's by 0.28. Differences within a host missed by 0.14 eV, which is 90% of their mean size, though those over 0.2 eV had the right sign in 93% of pairs. The only three in oxides (Ga₂O₃ and ZnO) were all about 0.4 eV too shallow (34 to 71% of their depth). HSE06's gaps of GaN and AlN are 8% too narrow, and the other hybrids' 5 to 16% too wide. Oxides' gaps may be further off.", "relaxation_energies": "Missed. 20 were too large by 0.17 eV on average (53% of the measured mean), as an offset and not a factor, and the other hybrids' were larger still. In GaN about 0.07 eV of that comes from how the measured ones are defined. Changes within a host were good to 28%, and those over 0.1 eV had the right sign in 96% of pairs. Ten phonon energies were 37% too low, largely as they leave out the ions beyond the cell.", "light": "Missed. All 16 energies were too low, by 0.45 eV on average (17%; DD-r²SCAN's missed by 12% and HISS's by 11%) and by up to 1.3 in ZnO, though changes over 0.2 eV within a host all had the right sign. Ten widths in GaN were within 11% on average, but their order was unreliable.", "cross_sections": "Missed badly. 30 of 44 got a value. The 16 that release under three times their relaxation energy were off by a median factor of 10, and by up to 10⁵. The other 14 were off by a median factor of about 6,000, and by up to 10¹⁰ or more, nearly all too low, as were all 7 at attractive centres.", "barriers": "Missed. The cross-sections' own had a value for only 11, which missed by 0.02 eV on average, or as much as their size. Of the 16 classical barriers on the curves, 8 were under 0.1 eV, and the rest were 0.12 to 2.3 eV. So a high barrier or a small cross-section here doesn't show that the real capture is slow."}, "known_error": "A random sample, of 69 levels of 25 defects, was repeated in HSE06 in a cell about twice as large, at one k-point. In gaps over 2 eV the levels moved by 0.3% of the gap on average, the relaxation energies by 1.5% of their mean and the barriers by 5% of theirs. In narrower gaps those were 1.3%, 7% and 27%, the last mostly in a few cases. Cross-sections typically moved under twofold, but at worst by over 10⁵ (in Ge). By the later, fuller set of those repeats, about one in nine distances between the minima, and one in seven Huang–Rhys factors, moved by 10% or more. Searching 26 crossings in all coordinates changed their barriers by about 20% of their mean, and lowered 5 by over 0.1 eV. In a small cell, VASP's HSE06 repeated 172 sums of the two relaxation energies to 0.3% of their mean in the wider gaps, and to 0.5% in the narrower. In one more it ended in another electronic state, and was 55% higher. A barrier that rests on an extended curve is rough. Searching 61 defects again, with three times the random moves, found a lower state at 7 of their 183 stable charges (4%).", "definitions": "Q is the mass-weighted distance along the straight line from the higher charge's minimum (x = 0) to the lower's (x = 1). A charge's relaxation energy is its energy at the other's structure above its own minimum. Its phonon energy is from the cell's curvature along Q about that minimum, and its Huang–Rhys factor counts the phonons in its relaxation. A barrier on the curves is the least classical energy at which the two states meet, with the carrier at its band's edge. Tunnelling or a crossing off the line can make a real activation energy far lower, and a repulsive centre's field adds to it. Marcus's is (released − λ)²/4λ, for the mean relaxation energy λ, where the two are within twofold. A capture is inverted if it releases more than the final charge's relaxation energy. Light's energies are vertical ones, between the level and that band's edge. They're given where they lie in the gap and both charges keep the carrier on the defect, and don't show that it glows. A width is at half height, for a Gaussian. It takes one vibration along the line for all those in the cell, and so is narrower than they would give wherever soft and stiff ones both take part. A cross-section is for direct capture by many phonons alone, into one final structure, and is the coefficient over √(3kT/m), with the density-of-states mass. It leaves out capture through excited or hydrogen-like states, other vibrations, Auger capture and light, so a real one can be far larger. The carrier is taken to be in its band, though many oxides trap holes by themselves. A host's atom between the sites, with an empty site beside it, has sometimes just swung aside by about 1 Å, with its bonds whole. A small v is a vacancy.", "notes_with_values_in_HSE06_unless_they_name_another_method": ["Some of these results are doubtful; see the notes after them."], "band_gap_eV": {"HSE06": 1.14, "DD-r²SCAN": 1.15, "HISS": 1.42, "r²SCAN": 0.77}, "level_above_valence_band_eV": {"HSE06": 0.34, "DD-r²SCAN": 0.32, "HISS": 0.42, "r²SCAN": 0.2}, "distance_between_the_minima_u½Å": {"HSE06": 2.71, "DD-r²SCAN": 2.43, "HISS": 2.78, "r²SCAN": 2.22}, "longest_move_of_an_atom_Å": {"HSE06": 0.15, "DD-r²SCAN": 0.13, "HISS": 0.15, "r²SCAN": 0.12}, "states": [{"charge": 1, "net_spin_μB": 0, "structure_in_HSE06": "One Al lies on a 4-fold site of Si, with 3 Si at 2.44 Å and 1 Pt at 2.45 Å. One Pt lies on a 4-fold site of Si, with 3 Si at 2.36 Å and 1 Al at 2.45 Å. Those two atoms are 2.45 Å apart.", "relaxation_energy_eV": {"HSE06": 0.14, "DD-r²SCAN": 0.12, "HISS": 0.16, "r²SCAN": 0.1}, "phonon_energy_meV": {"HSE06": 13, "DD-r²SCAN": 14, "HISS": 14, "r²SCAN": 14}, "Huang_Rhys_factor": {"HSE06": 10.0, "DD-r²SCAN": 8.8, "HISS": 12.0, "r²SCAN": 7.4}}, {"charge": 0, "net_spin_μB": 1, "structure_in_HSE06": "One Al lies on a 4-fold site of Si, with 1 Pt at 2.44 Å and 3 Si at 2.44 to 2.45 Å. One Pt lies on a 4-fold site of Si, with 3 Si at 2.34 Å and 1 Al at 2.44 Å. Those two atoms are 2.44 Å apart.", "relaxation_energy_eV": {"HSE06": 0.15, "DD-r²SCAN": 0.13, "HISS": 0.17, "r²SCAN": 0.08}, "phonon_energy_meV": {"HSE06": 13, "DD-r²SCAN": 14, "HISS": 14, "r²SCAN": 14}, "Huang_Rhys_factor": {"HSE06": 11.0, "DD-r²SCAN": 9.4, "HISS": 13.0, "r²SCAN": 6.0}}], "electron_capture": {"reaction": "Al_Si–Pt_Si(+1) + e⁻ → Al_Si–Pt_Si(0)", "centre": "attractive", "energy_released_eV": {"HSE06": 0.8, "DD-r²SCAN": 0.83, "HISS": 1.0, "r²SCAN": 0.57}, "barrier_rests_on_an_extended_curve_in": "HSE06, DD-r²SCAN, HISS and r²SCAN", "barrier_on_the_curves_eV": {"HSE06": 0.84, "DD-r²SCAN": "1.0 to 2.1, by where the extension begins", "HISS": 1.15}, "Marcus's_barrier_eV": {"HSE06": 0.77, "DD-r²SCAN": 0.98, "HISS": 1.04, "r²SCAN": 0.64}, "emitted_light_eV": {"HSE06": 0.66, "DD-r²SCAN": 0.7, "HISS": 0.83, "r²SCAN": 0.49}, "its_width_at_0_K_eV": {"HSE06": 0.1, "HISS": 0.11, "r²SCAN": 0.05}, "absorbed_light_that_frees_the_carrier_eV": {"HSE06": 0.94, "DD-r²SCAN": 0.95, "HISS": 1.17, "r²SCAN": 0.67}, "doubts_on_the_cross_section": "In HSE06 the capture releases over three times its relaxation energy, where one vibration gives far too little, and other routes usually take over. An attractive centre often captures much faster through its hydrogen-like states.", "direct_multiphonon_cross_section_at_300_K_cm²": {"HSE06": "under 1e-24", "HISS": "under 1e-24"}, "in_HSE06": {"coupling_eV_per_u½Å": 0.0045, "coupling_taken_at": "Al_Si–Pt_Si(0)", "Sommerfeld_factor_at_300_K": 7.4}}, "hole_capture": {"reaction": "Al_Si–Pt_Si(0) + h⁺ → Al_Si–Pt_Si(+1)", "centre": "neutral", "energy_released_eV": {"HSE06": 0.34, "DD-r²SCAN": 0.32, "HISS": 0.42, "r²SCAN": 0.2}, "barrier_rests_on_an_extended_curve_in": "DD-r²SCAN and HISS", "barrier_on_the_curves_eV": {"HSE06": 0.12, "DD-r²SCAN": 0.16, "HISS": 0.17, "r²SCAN": 0.04}, "Marcus's_barrier_eV": {"HSE06": 0.07, "DD-r²SCAN": 0.08, "HISS": 0.09, "r²SCAN": 0.03}, "emitted_light_eV": {"HSE06": 0.2, "DD-r²SCAN": 0.2, "HISS": 0.25, "r²SCAN": 0.1}, "its_width_at_0_K_eV": {"HSE06": 0.09, "DD-r²SCAN": 0.09, "HISS": 0.1, "r²SCAN": 0.08}, "absorbed_light_that_frees_the_carrier_eV": {"HSE06": 0.48, "DD-r²SCAN": 0.45, "HISS": 0.59, "r²SCAN": 0.28}, "doubts_on_the_cross_section": "The coupling is that of one of several orbitals of nearly the same energy, so the carrier's own may differ.", "direct_multiphonon_cross_section_at_300_K_cm²": {"HSE06": 2.1e-15, "DD-r²SCAN": 8.6e-16, "HISS": 5.1e-16, "r²SCAN": 1.7e-14}, "its_range_among_the_hybrids_in_decades": 0.6, "in_HSE06": {"coupling_eV_per_u½Å": 0.017, "coupling_taken_at": "Al_Si–Pt_Si(+1)", "Sommerfeld_factor_at_300_K": 1.0, "coefficient_at_300_K_cm³_per_s": 3.2e-08, "cross_section_cm²": {"150 K": 2.3e-16, "450 K": 5.1e-15}, "its_activation_energy_near_300_K_eV": 0.07}}, "agreement_between_methods": {"the_level_lies": {"in the gap's lower half": "HSE06, DD-r²SCAN, HISS and r²SCAN"}, "the_lower_barrier_on_the_curves_is": {"the hole's": "HSE06, HISS and r²SCAN"}, "the_electron's_capture_is": {"inverted": "HSE06, DD-r²SCAN, HISS and r²SCAN"}, "the_hole's_capture_is": {"inverted": "HSE06, DD-r²SCAN, HISS and r²SCAN"}, "range_of_λ_among_the_hybrids_as_percent_of_its_mean": 30}, "atoms_in_HSE06": {"orbital_that_takes_the_carrier": "By Löwdin's projections at x = 0.5 and one k-point, which can make like atoms differ, it has 22% on Si3 (mostly p), 17% on Si2 (mostly p) and 13% on Pt1 (mostly d), and 12% on the half of the atoms that is furthest from the defect.", "bonds_and_near_distances_that_change_most_Å_from_+1_to_0": ["Si8–Si2 2.372 → 2.329", "Si7–Si3 2.372 → 2.330", "Si10–Si8 2.375 → 2.345", "Si9–Si7 2.375 → 2.346", "Si1–Pt1 2.360 → 2.340", "Si3–Pt1 2.360 → 2.342"], "columns": "atom | place at x = 0, in Å from the defect's middle | move to x = 1, in Å | moments at x = 0 and 1, in μB", "nearest_atoms": ["Al1 | -0.71 -0.71 -0.71 | 0.05 0.08 0.08 | 0.00 0.03", "Pt1 | 0.71 0.71 0.71 | 0.15 0.02 0.02 | 0.00 0.21", "Si1 | -0.71 2.04 2.04 | 0.05 -0.06 -0.05 | 0.00 0.03", "Si2 | 2.04 2.04 -0.71 | -0.05 0.08 -0.07 | 0.00 0.13", "Si3 | 2.04 -0.71 2.04 | -0.06 -0.06 0.08 | 0.00 0.12", "Si4 | 0.76 -2.09 -2.09 | -0.02 0.03 0.03 | 0.00 0.00", "Si5 | -2.09 0.76 -2.09 | 0.02 -0.02 0.01 | 0.00 0.03", "Si6 | -2.09 -2.09 0.76 | 0.02 0.01 -0.02 | 0.00 0.03", "Si7 | 0.64 -2.06 3.39 | 0.00 -0.07 0.06 | 0.00 0.04", "Si8 | 0.64 3.39 -2.06 | 0.00 0.06 -0.07 | 0.00 0.04", "Si9 | 2.04 -3.41 4.75 | -0.01 -0.04 0.04 | 0.00 0.03", "Si10 | 2.04 4.75 -3.41 | 0.00 0.04 -0.04 | 0.00 0.03"]}, "curves_in_HSE06": {"columns": "x | Q in u½Å | the cell's energy in eV above its own minimum, of Al_Si–Pt_Si(+1) | of Al_Si–Pt_Si(0). Brackets mark a point that the curve leaves out, as one charge's electrons are changing their state there or before it, and a dash one that wasn't obtained.", "points": ["-3.91 | -10.57 | 2.567 | –", "-2.86 | -7.74 | 1.393 | –", "-1.91 | -5.17 | 0.612 | –", "-0.98 | -2.65 | 0.155 | (0.266)", "0.00 | 0.00 | 0.000 | 0.147", "0.25 | 0.68 | 0.009 | 0.082", "0.50 | 1.35 | 0.036 | 0.036", "0.75 | 2.03 | 0.079 | 0.009", "1.00 | 2.71 | 0.138 | 0.000", "1.97 | 5.33 | 0.488 | 0.141", "3.00 | 8.12 | (1.066) | 0.609", "4.01 | 10.84 | (1.911) | 1.424", "4.99 | 13.51 | – | 2.612"]}, "host_crystal": {"primitive_cell_Å": ["0.0000 2.7221 -2.7221", "-2.7221 -2.7221 0.0000", "0.0000 2.7221 2.7221"], "supercell_matrix": [[-3, -6, -3], [-3, 0, 3], [-3, 0, -3]], "nearest_image_Å": 16.3, "means_over_directions_in_HSE06": {"optical_permittivity": 11.22, "static_permittivity": 11.2}, "masses_of_one_band_and_valley_in_HSE06": {"electron": {"density_of_states": 0.32, "harmonic_mean": 0.26}, "hole": {"density_of_states": 0.57, "harmonic_mean": 0.22}}}, "notes_on_the_results": {"notes_with_values_in_HSE06_unless_they_name_another_method": ["In DD-r²SCAN the range of the electron's barrier includes an extension from a point at which two orbitals seem to mix, which tends to be too high.", "In DD-r²SCAN the carrier changes its orbital on the defect between the minima. The curves keep to one orbital, so barriers beyond that change are less sure."]}, "run_times": ["HSE06 relaxation and search for lower electronic states in our DFT code, 3 runs (216 atoms): 29 to 69 s each on one H100.", "HSE06 in our DFT code: both charges' relaxations, the points of both curves, and the searches for lower electronic states (216 atoms): 333 s on one H100.", "HSE06 relaxation of the perfect supercell, and band edges in the primitive cell, in our DFT code (216 atoms): 14 s on one H100.", "HSE06 electron–phonon couplings with the band edges in our DFT code (216 atoms): 244 s on one H100.", "DD-r²SCAN in our DFT code: both charges' relaxations, the points of both curves, and the searches for lower electronic states (216 atoms): 1,073 s on one H100.", "DD-r²SCAN relaxation of the perfect supercell, and band edges in the primitive cell, in our DFT code (216 atoms): 26 s on one H200.", "HISS in our DFT code: both charges' relaxations, the points of both curves, and the searches for lower electronic states (216 atoms): 361 s on one H100.", "HISS relaxation of the perfect supercell, and band edges in the primitive cell, in our DFT code (216 atoms): 37 s on one H200.", "r²SCAN in our DFT code: both charges' relaxations, the points of both curves, and the searches for lower electronic states (216 atoms): 5,299 s on 32 vCPUs (AMD EPYC 9755).", "r²SCAN relaxation of the perfect supercell, and band edges in the primitive cell, in our DFT code (216 atoms): 57 s on 32 vCPUs (AMD EPYC)."]}